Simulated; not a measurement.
{"formula": "YbVO4", "space_group": "I4_1/amd", "property": "relaxed structure and ground state", "method": {"name": "RPBE", "program": "dft", "in_general": "The crystal is relaxed with density functional theory in a plane-wave PAW code, using RPBE, a GGA functional, with spin. DFT starts from a learned potential's guess (PET-MAD or PET-OMat) where that lies near the starting structure, and from the starting structure too where the guess goes far. A few collinear magnetic orders are tried wherever a moment survives, and the relaxation keeps the starting symmetry unless such an order lowers it. All this is at 0 K, for perfectly ordered crystals, without zero-point energy, spin–orbit coupling, a Hubbard U or long-range dispersion forces.", "caveats": ["The ground state's runs didn't search the filling of the open d or f shell, so a state of lower energy, perhaps with a gap, may have been missed."]}, "notes": ["Yb's 4f electrons are in the valence. Functionals often place such levels poorly, and we haven't tested RPBE on them."], "caution": "Some of these results are doubtful; see the notes after them.", "structure": {"origin_choice": 2, "cell": {"a": 7.238, "c": 6.356}, "sites": [["Yb", "4a", 0, 0.75, 0.125], ["V", "4b", 0, 0.25, 0.375], ["O", "16h", 0, 0.0653, 0.2028]], "relaxed_in": "RPBE", "starting_structure": "a calculated one from the Materials Project", "before_relaxation": {"space_group": "I4_1/amd", "origin_choice": 2, "cell": {"a": 7.285, "c": 6.414}, "sites": [["Yb", "4a", 0, 0.75, 0.125], ["V", "4b", 0, 0.25, 0.375], ["O", "16h", 0, 0.0632, 0.2066]]}}, "values": {"volume_Å3_per_atom": 13.88, "density_g_per_cm3": 5.74, "formation_energy_eV_per_atom": -2.572, "band_gap_eV": 0.0, "magnetic_order": "ferromagnetic", "net_spin_moment_μB_per_formula_unit": 1.0, "largest_atomic_spin_moment_μB": 0.79}, "notes_on_the_results": {"notes": ["Relaxed YbVO₄: space group I4_1/amd, 12 atoms in the primitive cell, 13.88 Å³ per atom, 5.74 g/cm³", "Neighbours: Yb has 8 O (4 at 2.34 and 4 at 2.48 Å) [distorted YbO₈ triangular dodecahedron]. V has 4 O at 1.73 Å [VO₄ tetrahedron, angles 101 to 114°]. O has 1 V at 1.73 Å and 2 Yb at 2.34 and 2.48 Å. The shortest Yb–V distance is 3.18 Å, Yb–Yb 3.95 Å and V–V 3.95 Å.", "Formation energy: −2.572 eV per atom, from fcc Yb (space group Fm-3m), bcc V (space group Im-3m) and O₂ molecules.", "Magnetism: ferromagnetic, with a net moment of 1.00 μB per formula unit (μ₀M = 0.140 T). The moments within atomic spheres, whose radii are about 0.4 of each atom's shortest bond and so grow with it, are Yb 0.79, O 0.05 μB.", "This is the lowest state found from 18 collinear starts. On one structure close to the final one, rougher runs with fewer k-points give the states these energies in meV per Yb, by the share of Yb–Yb pairs that are opposed: parallel, 0; 1/4 at 3.95 Å, +15.5; half at 3.95 Å, +19.5; all at 3.95 Å, +24. With each relaxed and with the full k-points, the best other state lies 12.2 meV per Yb higher.", "The starting symmetry leaves electrons in a partly filled degenerate level, so strains that split it were tried too, and led to this state.", "Parallel spins gain 12.2 meV per Yb on leaving the crystal's symmetry, under which the electrons share a degenerate level's orbitals equally. That comes from filling some of those orbitals rather than others, together with the distortion, and mostly from the filling if the atoms hardly move.", "Spin–orbit coupling, which is left out here, splits an f shell's levels by itself, so the real crystal may have no such gain and no such distortion.", "Band gap (RPBE): none, so it is a metal. The density of states at the Fermi level, averaged over about 0.1 eV, is 1.66 per eV per atom. Its spin polarisation is 100%, in favour of the minority spin. It is a half-metal: the majority spin has a gap of 3.08 eV, with the Fermi level 0.32 eV above the gap's lower edge."]}, "run_times": {"this_calculation": ["RPBE single point, 20 runs: from 4 s (12 atoms, 5×5×5 k-mesh, light settings) to 2.6 min (12 atoms, 108 k-points, spin-polarised, light settings) on 4 vCPUs (AMD EPYC), summing to 20 min.", "RPBE single point, 5 runs (spin-polarised, light settings): from 26 s to 5.4 min (both of those: 24 atoms, 64 k-points) on 16 vCPUs, summing to 9.3 min.", "RPBE single point, 2 runs (24 atoms, 256 k-points, spin-polarised): 3.7 to 7.9 min each on 32 vCPUs (AMD EPYC).", "RPBE relaxation, 5 runs (spin-polarised): from 40 s (12 atoms, 256 k-points, 9 steps) to 11 min (24 atoms, 108 k-points, 7 steps) on 16 vCPUs, summing to 22 min.", "RPBE relaxation (24 atoms, 256 k-points, spin-polarised, 2 steps): 7.7 min on 32 vCPUs (AMD EPYC).", "RPBE relaxation, with its SCF unconverged, 4 runs (spin-polarised): from 40 s (12 atoms, 6×6×6 k-mesh, 1 step) to 3.9 min (24 atoms, 108 k-points) on 16 vCPUs, summing to 9.6 min.", "RPBE single point, with its SCF unconverged, 2 runs (24 atoms, 256 k-points, spin-polarised): 2.5 to 3.4 min each on 16 vCPUs (AMD EPYC).", "RPBE single point with band energies, 2 runs (12 atoms, 500 k-points, spin-polarised): 2.5 min (bands at 4 k-points) and 2.7 min (bands at 228 k-points) on 16 vCPUs (Intel Xeon).", "Together these used 26 vCPU-hours."]}}